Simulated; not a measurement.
{"formula": "Cu11P3", "space_group": "Amm2", "property": "electric field gradients and quadrupole couplings", "method": {"name": "r²SCAN", "program": "dft", "known_error": "In our tests on 74 crystals, 83 quadrupole couplings of various elements lay typically 10% from the measured ones, and within 25% four times in five, though small ones can be far off."}, "notes": ["The gradients are for atoms at rest. Vzz is the tensor's principal value of largest size. A coupling is the size of eQVzz/h, for the isotope's tabulated quadrupole moment Q (Stone, IAEA, INDC(NDS)-0833, 2021). A site's number counts its element's sites in the structure's order."], "caution": "Some of these results are doubtful; see the notes after them.", "values": {"sites": {"Cu1": {"Vzz_1e21_V_per_m2": 0.49, "asymmetry": 0.88, "Vzz_axis": "along a", "isotope": "63Cu", "quadrupole_coupling_size_MHz": 2.61, "highest_NQR_line_MHz": 1.46}, "Cu2": {"Vzz_1e21_V_per_m2": 0.71, "asymmetry": 0.69, "Vzz_axis": "along its bonds to Cu and P", "isotope": "63Cu", "quadrupole_coupling_size_MHz": 3.8, "highest_NQR_line_MHz": 2.05}, "Cu3": {"Vzz_1e21_V_per_m2": -2.04, "asymmetry": 0.28, "Vzz_axis": "along a", "isotope": "63Cu", "quadrupole_coupling_size_MHz": 10.9, "highest_NQR_line_MHz": 5.5}, "Cu4": {"Vzz_1e21_V_per_m2": 0.43, "asymmetry": 0.33, "Vzz_axis": "along its bonds to Cu and P", "isotope": "63Cu", "quadrupole_coupling_size_MHz": 2.28, "highest_NQR_line_MHz": 1.16}, "Cu5": {"Vzz_1e21_V_per_m2": 1.34, "asymmetry": 0.99, "isotope": "63Cu", "quadrupole_coupling_size_MHz": 7.15, "highest_NQR_line_MHz": 4.12}, "Cu6": {"Vzz_1e21_V_per_m2": 1.85, "asymmetry": 0.76, "Vzz_axis": "along a", "isotope": "63Cu", "quadrupole_coupling_size_MHz": 9.83, "highest_NQR_line_MHz": 5.37}, "P1": {"Vzz_1e21_V_per_m2": 1.35, "asymmetry": 0.55}, "P2": {"Vzz_1e21_V_per_m2": 1.39, "asymmetry": 0.94}}}, "structure": {"cell": {"a": 4.086, "b": 17.917, "c": 4.499}, "sites": [["Cu", "2a", 0, 0, 0], ["Cu", "4d", 0, 0.0713, 0.4916], ["Cu", "4d", 0, 0.2143, 0.4589], ["Cu", "4e", 0.5, 0.071, 0.7963], ["Cu", "4e", 0.5, 0.1435, 0.2853], ["Cu", "4e", 0.5, 0.2117, 0.7973], ["P", "2b", 0.5, 0, 0.3294], ["P", "4d", 0, 0.1457, 0.9549]], "relaxed_in": "r²SCAN", "starting_structure": "a guess, made by putting other elements into another crystal's structure, and relaxing or resizing it with learned potentials"}, "ground_state": {"method": "r²SCAN", "program": "dft", "energy_above_hull_meV_per_atom": 94, "magnetic_order": "none"}, "notes_on_the_results": {"notes": ["At Cu4, a coarser mesh of k-points changes the gradient by 10%.", "By Löwdin's projections, Cu3's d orbitals hold 9.77 electrons, and dxy + dx²−y² − (dxz + dyz)/2 − dz² is −0.01, with z along the axis of Vzz; Cu5's d orbitals hold 9.78 electrons, and dxy + dx²−y² − (dxz + dyz)/2 − dz² is +0.02, with z along the axis of Vzz; Cu6's d orbitals hold 9.78 electrons, and dxy + dx²−y² − (dxz + dyz)/2 − dz² is +0.04, with z along the axis of Vzz. These counts move charge from anions to cations, so they compare only between sites with like neighbours, and to about 0.03 electron. A positive imbalance makes Vzz more positive, but uneven p orbitals, which aren't counted, often outweigh it.", "At P1 and P2, a coarser mesh of k-points may change the gradient by up to a quarter, or by 0.04 × 10²¹ V/m² where it is small.", "Where the asymmetry is near 1, Vzz's sign and axis say little."]}, "run_times": {"this_property": ["r²SCAN single point with electric field gradients, 2 runs (14 atoms): 50 s (512 k-points) and 75 s (1,152 k-points) on 16 vCPUs (Intel Xeon).", "r²SCAN single point (14 atoms, 512 k-points): 51 s on 16 vCPUs (Intel Xeon).", "Together these used 47 vCPU-minutes."]}}